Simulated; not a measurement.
{"formula": "CaRhAu", "space_group": "Imma", "property": "Mössbauer parameters", "of": {"nucleus": "197Au"}, "method": {"name": "r²SCAN", "program": "dft", "known_error": "Those of linear gold(I) were 11 to 38% too small, and those of square-planar gold(III) up to 1.9 mm/s off, most of all where the measured one is near zero."}, "notes": ["Spin–orbit coupling is left out, which can move the gradients at and beside Au. In our tests it moved some heavy elements' by next to nothing, and Bi's in Bi₂Se₃ by over half.", "The line was fitted to shifts from −1.47 to +2.45 mm/s, so one outside that range may be further off."], "structure": {"cell": {"a": 5.415, "b": 5.561, "c": 7.647}, "sites": [["Ca", "4e", 0, 0.25, 0.6172], ["Rh", "4c", 0.25, 0.25, 0.25], ["Au", "4a", 0, 0, 0]], "relaxed_in": "r²SCAN", "starting_structure": "a calculated one, made by putting other elements into a structure from the Materials Project or the Crystallography Open Database and relaxing it with the learned potential PET-OMat"}, "values": {"sites": {"Au": {"isomer_shift_mm_per_s": null, "quadrupole_splitting_mm_per_s": -3.32, "Vzz_1e21_V_per_m2": -31.3, "asymmetry": 0.07, "Vzz_axis": "at 32° to its shortest bond (to Rh)"}}}, "ground_state": {"method": "r²SCAN", "program": "dft", "energy_above_hull_meV_per_atom": 21, "magnetic_order": "none"}, "notes_on_the_results": {"notes": ["The parameters are for atoms at rest. Velocities are for the γ ray of 77.3 keV. The splitting has the sign of eQVzz, for the ground level's tabulated quadrupole moment Q of +547 mb (Stone, IAEA, INDC(NDS)-0833, 2021).", "At Au the isomer shift comes out as +4.15 mm/s.", "By Löwdin's projections in the DFT code, Au's d orbitals hold 9.62 electrons, and dxy + dx²−y² − (dxz + dyz)/2 − dz² is +0.05, with z along the axis of Vzz. These counts move charge from anions to cations, so they compare only between sites with like neighbours, and to about 0.03 electron. A positive imbalance makes Vzz more positive, but uneven p orbitals, which aren't counted, often outweigh it.", "The isomer shift is against a source in Pt, from the density at the nucleus by a straight line that is fitted to the measured shifts of 12 sites. It misses those by nearly a fifth of their range, so the shift isn't given as a value."]}, "run_times": {"this_property": ["r²SCAN single point with electric field gradients (6 atoms, 15×15×15 k-mesh): 3.0 min on 4 vCPUs (Intel Xeon).", "r²SCAN single point with electric field gradients on a coarser k-mesh as a check (6 atoms, 1,536 k-points): 33 s on 4 vCPUs (Intel Xeon).", "r²SCAN single point (6 atoms, 9×9×9 k-mesh): 27 s on 4 vCPUs (AMD EPYC).", "Together these used 16 vCPU-minutes."]}}